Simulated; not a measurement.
{"fragment": "H", "formula": "H", "covered_by": "CH3*, 12 in the cell, or 8.6 a nm²", "face": "Al₃Ta(110)", "about": "Part of a network of reactions for the thermal atomic layer deposition of Al3Ta on itself. The slab was cut from the crystal at rev-vdW-DF2's lattice (a = 3.846, c = 8.550 Å), and is 8.1 Å thick, with its lowest 57% of atoms held and Al outermost. In rev-vdW-DF2 it had the lowest surface energy of 23 endings of 9 low-index faces that aren't polar, each in its smallest cell, at chemical potentials midway between those of the film's equilibria with its two neighbouring solids. In rev-vdW-DF2's tests of this slab with Cl, CO and an adatom, a finer k-mesh than the energies' moved an energy of adsorption by up to 0.01 eV (0.7%), a wider cell (where the site was the same) by 0.01 eV (0.6%), and more held layers by 0.04 eV (2.3%), where the percentages are of those energies' mean size.", "method": "Plane-wave PAW DFT in our DFT code. rev-vdW-DF2 made the structures and vibrations, from starts that learned potentials proposed, and r²SCAN+rVV10, optB88-vdW and RPBE are single points on those structures. optB88-vdW is close kin to rev-vdW-DF2, so their agreement shows little. RPBE has no dispersion, so it binds large fragments too weakly, to the slab and to each other. A star marks what is adsorbed. Energies are electronic, with no zero-point energy unless they say so. PET-MAD ran with D3 dispersion. The slab is Al66Ta18, with its lowest 48 atoms held, in a cell of 1.40 nm² by 25 Å, with a dipole correction. Its k-mesh is 2×2 shifted for structures and 3×3 for energies, which are extrapolated from a Gaussian smearing of 0.2 eV. Each energy had a search for lower electronic states. rev-vdW-DF2's also tested for a magnet, and the other methods have spin only where it found one. In a bond or a structure the slab's atoms are marked (s) and the layer's (l), and z is from the slab's highest atom under the layer alone. Atoms count as bonded within 1.22 times the sum of their covalent radii plus 0.1 Å, and hollows of different stacking aren't told apart. Wavenumbers are with the slab held still, so by the reduced mass the stretch of a bond to one of its atoms is too low, by up to about half where that atom is much the lighter. The layer is held still too, so the stretch of a heavy atom's bond to one of its light atoms can be several times too low. The layer's copies are spectators, and whatever the equation names is added to them. Every structure has that same count, which stay whole on the slab but are arranged anew, and its energy is taken against the layer alone, as its own search arranged it, which needn't be the lowest way. What is added can squeeze the spectators into the rest of a small cell, which can cost more than on a wide face at this coverage. Only a metal atom that is added, bare or in a complex, may bond to spectators, and not if one of its ligands is their like. Any other bond to one counts as another species, and so as another step. Whether such a layer would form, or last at a process's temperature, isn't tested here.", "the_layer_alone_in_rev-vdW-DF2": {"copies_by_their_bonds": {"C to 1 Al": 9, "C to 1 Al and 1 Ta; H to 1 Ta": 3}}, "known_errors": ["Against 9 binding energies of H, O and small molecules on Ru, Rh and Ir, derived from measurements, the mean absolute error was 0.33 eV (29% of the mean size) in rev-vdW-DF2, 0.49 (43%) in r²SCAN+rVV10, 0.33 (29%) in optB88-vdW and 0.29 (25%) in RPBE. In rev-vdW-DF2, all of them were too strong. RPBE's error is mostly that of NH₃ and two alkanes, which it binds too weakly or not at all. In rev-vdW-DF2, 7 differences between them of over 0.2 eV (0.61 on average) were 25% off, and 100% had the right sign. So rev-vdW-DF2 missed our pass mark (0.2 eV and 25%, with differences under 50% off and 85% right in sign). Trends between faces are barely tested. No measured case had a halogen, a precursor or a large ligand, or was on Mo or a compound.", "That check is of clean faces. Among spectators only two values were checked, water's binding among O on Ru and CO's barrier to burning among O on Rh (with 0.44 of a layer, against the measured 0.5), and the mean absolute error was 0.18 eV (20% of the mean size) in rev-vdW-DF2, 0.33 (37%) in r²SCAN+rVV10, 0.18 (21%) in optB88-vdW and 0.27 (30%) in RPBE. These are too few for a pass.", "A lower arrangement may exist. A fragment that is no step's reactant has seldom had such a start.", "Of 161 random states and tops on covered faces, a search twice as long from another seed found one lower by over 0.1 eV for 29 (18%), by 1.12 eV at most, and only a higher one for 25. It found one for 1 of the 2 that had none.", "In 14 random cases with no spin in the narrower cells, VASP's r²SCAN+rVV10 gave the saddles' heights over their two ends within 0.008 eV of this program's on average (1.0% of their mean size), and 0.04 eV at worst."], "search": "The learned potential PET-MAD relaxed 68 starts, and then 32 changes to the lowest. Some were set aside, as a spectator rose out of contact with the slab (9 starts); one of the slab's atoms left its site (2 starts); a spectator broke up (2 starts). Another learned potential relaxed the lowest again. DFT relaxed 5 of the proposed structures.", "reaction": "0.5 H2(g) → H*", "its_energy_eV": {"covered": {"rev-vdW-DF2": -0.55, "r²SCAN+rVV10": -0.6, "optB88-vdW": -0.55, "RPBE": -0.42, "range": "0.18 eV, 34% of their mean size (0.05 eV without RPBE)", "signs": "agree"}, "clean": {"rev-vdW-DF2": 0.06, "r²SCAN+rVV10": 0.05, "optB88-vdW": 0.05, "RPBE": 0.14}}, "rise_from_the_clean_face_eV": {"rev-vdW-DF2": -0.61, "r²SCAN+rVV10": -0.65, "optB88-vdW": -0.6, "RPBE": -0.57, "range": "0.08 eV, 13% of their mean size (0.05 eV without RPBE)", "signs": "agree"}, "in_rev-vdW-DF2": {"bonded": "H to 1 Ta", "bonded_on_the_clean_face": "H to 2 Al", "bonds_to_the_slab_Å": {"H1–Ta(s)": [1.81]}, "bader_charge_e": -0.51, "work_function_eV": {"the_layer_alone": 4.65, "with_it": 4.74}, "wavenumbers_cm-1": "249 443 1728", "to_the_nearest_spectators_Å": ["H1–H(l) 2.50", "H1–C(l) 2.76", "H1–C(l) 3.18"], "structure_Å": "H1 0.00 0.00 0.28; Ta(s) -0.11 -0.21 -1.52; H(l) 0.66 -1.33 2.29; C(l) 1.64 1.47 1.94; C(l) -1.32 2.40 1.89"}, "doubts": ["Some of these results are doubtful; see the notes after them."], "notes_on_the_results": {"doubts": ["In rev-vdW-DF2 1 of 5 starts of H* didn't stay as they were. The lowest of those moved an atom of the surface by 2.4 Å, 0.63 eV below the given state, which may be short-lived."]}, "run_times": ["a search for a fragment's layers with the learned potential PET-MAD (172 atoms): 5,309 s on 16 vCPUs (AMD EPYC).", "anneals by molecular dynamics, and relaxations with a learned potential, and not DFT (132 atoms): 122 s on one shared H100.", "relaxations with a learned potential, and not DFT, 2 runs (132 to 133 atoms): 1 to 3 s each on one shared H100.", "rev-vdW-DF2 relaxation of a slab in our DFT code, 10 runs (132 to 133 atoms): 89 to 350 s each on 16 vCPUs (AMD EPYC, Intel Xeon).", "rev-vdW-DF2 single point on a slab in our DFT code, with a search for lower electronic states, 3 runs (132 to 133 atoms): 26 to 556 s each on 16 vCPUs (AMD EPYC, Intel Xeon).", "a search for a fragment's poses with the learned potential PET-MAD (85 atoms): 38 s on 16 vCPUs (Intel Xeon).", "a search for a fragment's poses among spectators with the learned potential PET-MAD (133 atoms): 567 s on 16 vCPUs (AMD EPYC).", "r²SCAN+rVV10 single point on a slab in our DFT code, with a search for lower electronic states, 2 runs (132 to 133 atoms): 150 to 181 s each on 16 vCPUs (AMD EPYC).", "optB88-vdW single point on a slab in our DFT code, with a search for lower electronic states, 2 runs (132 to 133 atoms): 74 to 86 s each on 16 vCPUs (AMD EPYC, Intel Xeon).", "RPBE single point on a slab in our DFT code, with a search for lower electronic states, 2 runs (132 to 133 atoms): 38 to 79 s each on 16 vCPUs (AMD EPYC).", "rev-vdW-DF2 force constants of an adsorbate by finite differences in our DFT code (133 atoms): 128 s on 16 vCPUs (AMD EPYC)."]}